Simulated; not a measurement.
{"formula": "La2ZnTiO6", "space_group": "P2_1/c", "property": "point defect", "of": {"defect": "interstitial H"}, "method": {"name": "r²SCAN supercell at one k-point, searched from several starting structures in PBEsol, corrected for its size, and set against HSE06's band edges", "program": "VASP 6.6.1, with our DFT code for the band edges and the permittivity, and pydefect 0.10.1 for the correction", "known_error": "Hydrogen's levels were 0.07 eV from measured ones on average in eight semiconductors, though in wide gaps it came out deep where a shallow state is also seen; formation energies were 0.5 eV off for Schottky and Frenkel pairs, nearly all in halides, and a like calculation of neutral oxygen vacancies was 0.8 eV off."}, "notes": ["Charges from +1 to −1 were calculated, in a supercell of 80 atoms whose images lie 11.1 Å apart. There, at one mean-value k-point, away from Γ, VASP relaxed eleven defect structures with PBEsol, and then, with r²SCAN, the best at each charge that the defect held. A relaxation stops, often at its first step in the second functional, once it is predicted to gain under 4 meV more in the first or 8 meV in the second, and that gain is counted. One that runs out of steps may have up to 50 meV left. The size correction (after Kumagai and Oba) uses a static permittivity of 37 to 40 by axis.", "Only its likeliest places were calculated, so a lower one may have been missed. Only the nearest neighbours are listed, so longer bonds may be left out. In such a compound of Ti, HSE06's gap may be too wide as well as too narrow, and the levels' depths err with it. The edges' error also passes into the formation energies of charged states, and of those with a shallow or localised carrier.", "The remaining notes are on the crystal's structure and ground state.", "In a wide-gap oxide of Ti, V, Nb, Ta, Mo or W, the gap in r²SCAN is typically 0 to 15% below the measured edge of absorption, by our tests."], "values": {"host_band_gap_eV": 4.69, "stable_charges": [1, -1], "transition_levels": [{"charges": "+1/-1", "above_valence_band_eV": 3.75, "below_conduction_band_eV": 0.93}], "formation_energy_with_fermi_level_at_valence_band_top_eV": {"+1": -1.33, "-1": 6.18}, "formation_energy_with_fermi_level_in_mid_gap_eV": 1.01, "growth_for_these_energies": {"favours_the_defect": "most", "chemical_potentials_from_elements_at_0_K_eV": {"H": -0.71}, "in_equilibrium_with": ["H₂ gas at 1000 K and 1 bar"]}}, "structure": {"cell": {"a": 5.568, "b": 5.629, "c": 9.651, "beta": 125.17}, "sites": [["La", "4e", 0.2572, 0.0387, 0.7492], ["Zn", "2a", 0, 0, 0], ["Ti", "2d", 0.5, 0, 0.5], ["O", "4e", 0.1773, 0.0205, 0.2588], ["O", "4e", 0.2628, 0.7023, 0.0421], ["O", "4e", 0.3433, 0.2192, 0.0446]], "relaxed_in": "r²SCAN", "starting_structure": "a measured one from the Crystallography Open Database"}, "ground_state": {"method": "r²SCAN", "program": "our DFT code", "energy_above_hull_meV_per_atom": 0, "magnetic_order": "none"}, "notes_on_the_results": {"notes": ["Aligned by the mean electrostatic potential, HSE06's valence-band top lies 0.79 eV below r²SCAN's, and its conduction-band bottom 0.55 eV above r²SCAN's, whose gap is 3.35 eV with the supercell's settings. Unless it is said below, a deep level stays put while those edges move, so its depth changes by that edge's shift.", "The level (+1/−1) takes more than one electron at once (negative U), and there the charge 0 lies 0.15 eV higher with its electron self-trapped (and its self-interaction taken out).", "At a charge of +1, it has 1 O at 0.98 Å. At a charge of −1, it has 1 Ti at 1.77 Å, 2 O at 2.00 to 2.06 Å and 2 La at 2.16 to 2.34 Å.", "The following capture's numbers are only for information, and aren't settled, since one of its two states is never stable. At a charge of 0 the defect can capture a hole from the valence-band top, which frees 3.90 eV. The atoms then move, by 2.3 amu^½ Å in mass-weighted distance, and give 0.88 eV to phonons, so the emission peaks at 3.03 eV. Of that relaxation, 0.31 eV is the correction for the cell's size, mostly for the ions' polarisation beyond it. The motion and its forces are only those within the cell. By the forces that set off that motion, the phonons' mean energy is 68 meV, and so the Huang–Rhys factor is 13. That makes the band 0.58 eV wide at half its height in the cold, and 0.62 eV at 300 K. The two states' parabolas cross 2.6 eV up, which is the classical barrier to capture without light. Any error in HSE06's gap passes into these energies. This capture is at the level (+1/0), 3.90 eV above the valence-band top and 0.78 eV below the conduction-band bottom. That isn't among the levels above, since the state at a charge of 0 misses being stable by 0.15 eV where it comes nearest. In that state the electron traps itself. 81% of its orbital is on one Ti. The Ti's 6 bonds to O, of 1.86 to 2.13 Å, change by between −0.02 and +0.12 Å.", "With the Fermi level at the valence-band top, the formation energy is 2.57 eV at a charge of 0. By these runs that charge is never stable.", "H₂ is taken as no richer than at 1000 K and 1 bar, and all else is at 0 K. Steam and hydrogen's other gaseous compounds are counted only as solids at 0 K, so in a crystal that hydrogen reduces easily the true formation energy is higher. With the Fermi level less than 1.33 eV above the valence-band top its energy is below zero, so it would form until it had pushed the Fermi level back."]}, "run_times": {"this_property": ["Our DFT code, r²SCAN single point (20 atoms, 36 k-points): 17 s on 4 vCPUs (AMD EPYC).", "Our DFT code, HSE06 single point with band energies (20 atoms, 24 k-points, bands at 5 k-points): 2.1 min on 16 vCPUs (AMD EPYC).", "Our DFT code, r²SCAN single point with band energies (20 atoms, 72 k-points, bands at 4 k-points): 25 s on 4 vCPUs (AMD EPYC).", "Our DFT code, r²SCAN DFPT Γ-point phonons, permittivity and Born charges with their ground state (20 atoms, 36 k-points, further k-points of its own for the field's response): 48 s on 16 vCPUs (AMD EPYC).", "pydefect, finite-size charge corrections, 16 runs: 2 to 4 s each on 4 vCPUs, summing to 46 s.", "Its runs, timed or not, include those on the perfect crystal, and any on an element, but not those behind its hull of competing phases."]}}